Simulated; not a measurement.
{"formula": "Tl2Cr2TaSe6", "space_group": "C2/m", "property": "magnetic ground state among collinear orders", "method": {"name": "r²SCAN+rVV10", "program": "dft", "known_error": "On metals of V to Ni other than oxides and halides in our tests, it told rightly whether a magnet has a net moment or is an antiferromagnet in 82 of 96, made strong magnets' net moments 14% too large on average, and gave moments to 13 of 22 that have no magnetic order. Its competing phases and elements may have used any of our builds. Put on one zero, their energies agreed within 0.13 meV per atom in nine of ten, but about one magnetic run in fifty ended in another state."}, "notes": ["The moments are spins alone, and a site's is that within a sphere whose radius is about 0.4 of its atom's shortest bond.", "A label such as Se1 counts that element's sites, in the structure's order.", "The values with spin–orbit coupling rest on a further run, with no atom moved and the spins started along c. All the others leave it out.", "The polarisation is averaged over about 0.1 eV.", "r²SCAN+rVV10 can give a metal moments that are too large, or that the real one lacks, and can choose the wrong order."], "caution": "Some of these results are doubtful; see the notes after them.", "values": {"magnetic_order": "ferromagnetic", "kind_of_order_is_decided_in_this_method": false, "net_moment_μB_per_formula_unit": 7.0, "magnetisation_T": 0.3, "site_moments_μB": {"Cr": 3.04, "Ta": 0.49, "Se1": -0.07, "Se2": -0.07}, "spin_polarisation_at_fermi_level_percent": 100, "whole_band_gap_of_the_insulating_spin_eV": 0.86, "with_spin_orbit": {"sizes_of_spin_moments_μB": {"Cr": 3.05, "Ta": 0.45}, "net_spin_moment_μB_per_formula_unit": 6.96}, "without_it_on_the_same_k_points": {"sizes_of_spin_moments_μB": {"Cr": 3.04, "Ta": 0.49}, "net_spin_moment_μB_per_formula_unit": 7.0}, "list_of_orders": [{"order": "parallel spins on Cr with Ta opposed (0.3 μB on Ta)", "energy_meV_per_magnetic_atom": 0}, {"order": "spins opposed in none of the Cr–Cr pairs at 3.63 Å, none at 3.70 Å and all at 8.11 Å (0.4 μB on Ta)", "energy_meV_per_magnetic_atom": 2.6}, {"order": "spins opposed in half of the Cr–Cr pairs at 3.63 Å, all at 3.70 Å and none at 8.11 Å", "energy_meV_per_magnetic_atom": 14.1}, {"order": "spins opposed in half of the Cr–Cr pairs at 3.63 Å, all at 3.70 Å and all at 8.11 Å", "energy_meV_per_magnetic_atom": 15.8}, {"order": "spins opposed in all of the Cr–Cr pairs at 3.63 Å, none at 3.70 Å and all at 8.11 Å (0.3 μB on Ta)", "energy_meV_per_magnetic_atom": 26}]}, "structure": {"cell": {"a": 6.473, "b": 11.073, "c": 7.948, "beta": 105.06}, "sites": [["Tl", "4g", 0, 0.1619, 0], ["Cr", "4h", 0, 0.3311, 0.5], ["Ta", "2c", 0, 0, 0.5], ["Se", "4i", 0.2821, 0, 0.3155], ["Se", "8j", 0.2321, 0.1666, 0.6875]], "relaxed_in": "r²SCAN+rVV10", "starting_structure": "a calculated one from the Alexandria database"}, "ground_state": {"method": "r²SCAN+rVV10", "program": "dft", "energy_above_hull_meV_per_atom": 73}, "notes_on_the_results": {"notes": ["By their coarse meshes of k-points, the list's energies can be several meV off.", "The magnetic order is undecided, since an order that lay near or below parallel spins in rougher runs has no final run on this structure. The values are for the lowest that has one.", "This is the lowest state found from 14 collinear starts. The list's distances and energies, per Cr, are from rougher runs with fewer k-points, on the structure to which parallel spins first relaxed. With the two compared states relaxed and with the full k-points, the best other state (spins opposed in half of the pairs at 3.63 Å, all at 3.70 Å and none at 8.11 Å) lies 7.0 meV per Cr higher. The list leaves out further states, from +18.1 up.", "Parallel spins gain 19.5 meV per Cr by a distortion that changes the crystal's symmetry, to which an opposed order led.", "A distortion to a lower symmetry strains the crystal by up to 1.7% and shifts atoms by up to 0.05 Å, which is averaged out in the structure that is given. Before that averaging, Cr has 6 Se at 2.55 to 2.59 Å.", "Another order, which lay 2.6 meV per Cr above parallel spins in the rougher runs, has no final run on this state's structure. So their lead may be smaller.", "It is a half-metal, with its gap in the minority spin.", "The ground state's bands, in r²SCAN+rVV10, touch or overlap only slightly, and that functional can close a real gap.", "Spin–orbit coupling takes the ground state's density of states at the Fermi level from 0.15 to 0.22 per eV per atom."]}}